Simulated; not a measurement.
{"formula": "Ca2Rh5GaGe2", "space_group": "P4/mbm", "property": "relaxed structure and formation energy", "method": {"name": "r²SCAN", "program": "dft", "known_error": "On alloys and other crystals with few anions or none in our tests, it missed measured formation enthalpies by 0.05 eV per atom and volumes by 1.5% on average. Its competing phases and elements may have used any of our builds. Put on one zero, their energies agreed within 0.13 meV per atom in nine of ten, but about one magnetic run in fifty ended in another state."}, "notes": ["A learned potential took the relaxation's first steps, and DFT finished it. No distortion of lower symmetry was looked for, except any that an order of spins or orbitals brings, so the crystal may be unstable against one.", "The hull is built from a list of measured and predicted phases of these elements, in the same method. Most of those were relaxed by a learned potential and then loosely by DFT, which in a few left the potential's cell as it was.", "In our tests the cohesive energies of 22 transition metals missed by 0.4 eV per atom on average, and a compound carries its elements' errors in proportion.", "The states at the Fermi level are averaged over about 0.1 eV.", "A label such as Rh1 counts that element's sites, in the structure's order.", "The formation energy is relative to fcc Ca, fcc Rh, α-Ga and diamond Ge.", "Our list of phases has no other structure of this formula, so none was compared."], "structure": {"cell": {"a": 9.935, "c": 3.316}, "sites": [["Ca", "4g", 0.1717, 0.6717, 0], ["Rh", "2c", 0, 0.5, 0.5], ["Rh", "8j", 0.0664, 0.2015, 0.5], ["Ga", "2a", 0, 0, 0], ["Ge", "4g", 0.3715, 0.8715, 0]], "relaxed_in": "r²SCAN", "before_relaxation": {"source": "a calculated one from the Alexandria database", "space_group": "P4/mbm", "cell": {"a": 9.949, "c": 3.396}, "sites": [["Ca", "4g", 0.172, 0.672, 0], ["Rh", "2c", 0, 0.5, 0.5], ["Rh", "8j", 0.0665, 0.2016, 0.5], ["Ga", "2a", 0, 0, 0], ["Ge", "4g", 0.372, 0.872, 0]]}}, "values": {"formation_energy_eV_per_atom": -0.686, "energy_above_hull_meV_per_atom": 49, "cohesive_energy_eV_per_atom": 4.88, "band_gap_eV": 0.0, "states_at_fermi_level_per_eV_per_atom": 0.34, "unenhanced_sommerfeld_coefficient_mJ_per_K2_per_mol_of_atoms": 0.8, "density_g_per_cm3": 8.22, "volume_Å3_per_atom": 16.36, "magnetic_order": "none", "dimensions_of_bonding": 3, "is_polar": false, "nearest_neighbours_Å": {"Rh–Ge": 2.45, "Rh–Ga": 2.68, "Ca–Ge": 2.81}, "neighbours": {"Ca": "3 Ge (1 at 2.81 and 2 at 3.01 Å), 10 Rh (2 at 2.93, 4 at 3.10 and 4 at 3.15 Å) and 2 Ca at 3.32 Å", "Rh1": "4 Ge at 2.45 Å, 4 Ca at 2.93 Å and 4 Rh at 3.04 Å", "Rh2": "2 Ge at 2.45 Å, 2 Ga at 2.68 Å, 3 Rh (2 at 2.98 and 1 at 3.04 Å) and 4 Ca (2 at 3.10 and 2 at 3.15 Å)", "Ga": "8 Rh at 2.68 Å [cube]", "Ge": "6 Rh at 2.45 Å and 3 Ca (1 at 2.81 and 2 at 3.01 Å)"}, "shortest_distances_of_other_pairs_Å": {"Ga–Ga": 3.32, "Ge–Ge": 3.32, "Ca–Ga": 3.68, "Ga–Ge": 3.91}, "lowest_mixture_of_other_formulas": [{"formula": "Ca4Rh9Ge5", "space_group": "R-3m", "share_of_atoms": 0.343, "formation_energy_eV_per_atom": -0.743, "structure_is_by_analogy": true}, {"formula": "Ca5Rh12Ga7", "space_group": "R-3m", "share_of_atoms": 0.343, "formation_energy_eV_per_atom": -0.693, "structure_is_by_analogy": true}, {"formula": "CaRh3Ge2", "space_group": "Imma", "share_of_atoms": 0.314, "formation_energy_eV_per_atom": -0.77, "structure_is_from": "our own calculations"}], "energy_above_that_mixture_meV_per_atom": 49}, "notes_on_the_results": {"notes": ["No lower state came from starting with parallel spins."]}, "run_times": {"relaxation_and_ground_state": ["The learned potential PET-MAD, first guess at the structure, which DFT may not use (20 atoms): 13 s on 4 vCPUs (AMD EPYC).", "r²SCAN single point, 2 runs (20 atoms): 20 s (108 k-points, light settings) and 50 s (32 k-points, spin-polarised) on 4 vCPUs (Intel Xeon).", "r²SCAN single point, 3 runs (20 atoms): from 11 s (108 k-points, spin-polarised, light settings) to 14 s (288 k-points) on 16 vCPUs (Intel Xeon), summing to 39 s.", "r²SCAN relaxation, 2 runs (20 atoms): 16 s (112 k-points, 5 steps) and 26 s (288 k-points, 4 steps) on 16 vCPUs (Intel Xeon).", "r²SCAN single point with band energies (20 atoms, 144 k-points, bands at 84 k-points): 28 s on 16 vCPUs (Intel Xeon).", "Together these used 35 vCPU-minutes."]}}